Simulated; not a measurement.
{"formula": "Ca6PN2", "space_group": "C2/m", "property": "plasma frequency and Fermi velocity", "method": {"name": "r²SCAN", "program": "The DFT code and BoltzTraP2 26.3.1", "known_error": "In our tests on 28 metals, its plasma frequencies missed the measured ones by 13% in the median and were mostly too high, most of all in the magnets Fe and FeSn, at 1.7 and 2.6 times the measured."}, "notes": ["BoltzTraP2 interpolated the bands from 700 irreducible k-points. The sums over the Fermi surface are at 300 K, without spin–orbit coupling. The plasma frequency is Drude's, unscreened. All electrons are taken to have one mean free path λ, which isn't calculated. Correlations that make electrons heavier are left out.", "These are the figures of the magnetic order that is given, and can change much with that order.", "The remaining notes are on the crystal's structure and ground state.", "r²SCAN can give a metal moments that are too large, or that the real one lacks, and can choose the wrong order."], "caution": "Some of these results are doubtful; see the notes after them.", "values": {"plasma_frequency_eV": 0.2, "rms_fermi_velocity_1e5_m_per_s": 1.23, "resistivity_times_mean_free_path_1e-16_ohm_m2": null, "lowest_plasma_frequency_eV": 0.17, "highest_plasma_frequency_eV": 0.24, "resistivity_times_mean_free_path_along_best_axis_1e-16_ohm_m2": null, "resistivity_times_mean_free_path_along_worst_axis_1e-16_ohm_m2": null, "spin_polarisation_of_current_percent": -33}, "structure": {"cell": {"a": 12.594, "b": 4.843, "c": 8.613, "beta": 123.22}, "sites": [["Ca", "4i", 0.0286, 0, 0.6936], ["Ca", "4i", 0.2904, 0, 0.4177], ["Ca", "4i", 0.3435, 0, 0.9016], ["P", "2a", 0, 0, 0], ["N", "4i", 0.1784, 0, 0.5862]], "relaxed_in": "r²SCAN", "starting_structure": "a calculated one from the Alexandria database"}, "ground_state": {"method": "r²SCAN", "program": "dft", "energy_above_hull_meV_per_atom": 92, "magnetic_order": "ferromagnetic"}, "notes_on_the_results": {"notes": ["The plasma frequency is 0.24 eV at 9° from a, 0.18 at 9° from the normal to the ab plane and 0.17 along b, with a root mean square of 0.20.", "The resistivity times λ is 1200 × 10⁻¹⁶ Ω m² at 5° from a, 2200 along b and 2500 at 5° from the normal to the ab plane, with a harmonic mean of 1800. A product of over 999 isn't given as a value, since it is only rough, and the k-mesh's noise can make it far too low.", "The mean plasma frequency is 0.11 eV for the majority spin and 0.16 eV for the minority spin, which add in squares. In these sums the two spins have 0.01 and 0.01 states per eV and atom, with root-mean-square velocities of 0.93 and 1.55 × 10⁵ m/s. With one relaxation time, the current's spin polarisation is 33%, in favour of the minority spin.", "A plasma frequency under 0.2 eV may be mostly the k-mesh's noise.", "In this method it has few carriers, whose number rests on a slight overlap of the bands, so these figures are only rough.", "The remaining notes are on the crystal's structure and ground state.", "A distortion to a lower symmetry shifts atoms by up to 0.02 Å, which is averaged out in the structure that is given.", "The ground state's bands, in r²SCAN, touch or overlap only slightly, and that functional can close a real gap."]}, "run_times": {"this_property": ["r²SCAN single point with band energies, 5 runs (9 atoms, 400 k-points, spin-polarised): from 43 s (bands at 264 k-points) to 62 s (bands at 700 k-points) on 16 vCPUs, summing to 4.2 min.", "BoltzTraP2, band interpolation and Boltzmann transport, 3 runs (9 atoms, 4 bands): from 3 s (112 irreducible k-points) to 5 s (700 irreducible k-points) on 4 vCPUs (AMD EPYC), summing to 11 s.", "Together these used 68 vCPU-minutes."]}}